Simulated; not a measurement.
{"formula": "Ta2Se", "space_group": "P4/nmm", "property": "relaxed structure and formation energy", "method": {"name": "r²SCAN+rVV10", "program": "dft", "known_error": "On layered crystals in our tests, it missed measured formation enthalpies by 0.08 eV per atom and volumes by 1.9% on average. Its competing phases and elements may have used any of our builds. Put on one zero, their energies agreed within 0.13 meV per atom in nine of ten, but about one magnetic run in fifty ended in another state."}, "notes": ["A learned potential took the relaxation's first steps, and DFT finished it. No distortion of lower symmetry was looked for, except any that an order of spins or orbitals brings, so the crystal may be unstable against one.", "The values with spin–orbit coupling rest on a further run, with no atom moved. All the others leave it out.", "The hull is built from a list of measured and predicted phases of these elements, in the same method. Most of those were relaxed by a learned potential and then loosely by DFT, which in a few left the potential's cell as it was.", "In our tests the cohesive energies of 22 transition metals missed by 0.4 eV per atom on average, and a compound carries its elements' errors in proportion.", "The states at the Fermi level are averaged over about 0.1 eV.", "A label such as Ta1 counts that element's sites, in the structure's order.", "The formation energy is relative to bcc Ta and trigonal Se."], "structure": {"origin_choice": 2, "cell": {"a": 3.367, "c": 9.983}, "sites": [["Ta", "2c", 0.25, 0.25, 0.0763], ["Ta", "2c", 0.25, 0.25, 0.7605], ["Se", "2c", 0.25, 0.25, 0.3606]], "relaxed_in": "r²SCAN+rVV10", "before_relaxation": {"source": "a measured one from the Crystallography Open Database", "space_group": "P4/nmm", "origin_choice": 2, "cell": {"a": 3.375, "c": 9.832}, "sites": [["Ta", "2c", 0.25, 0.25, 0.0776], ["Ta", "2c", 0.25, 0.25, 0.7553], ["Se", "2c", 0.25, 0.25, 0.3665]]}}, "values": {"formation_energy_eV_per_atom": -0.535, "energy_above_hull_meV_per_atom": 0, "cohesive_energy_eV_per_atom": 7.0, "band_gap_eV": 0.0, "states_at_fermi_level_per_eV_per_atom": 0.62, "unenhanced_sommerfeld_coefficient_mJ_per_K2_per_mol_of_atoms": 1.46, "density_g_per_cm3": 12.94, "volume_Å3_per_atom": 18.86, "magnetic_order": "none", "formation_energy_with_spin_orbit_eV_per_atom": -0.54, "band_gap_with_spin_orbit_eV": 0.0, "states_at_fermi_level_with_spin_orbit_per_eV_per_atom": 0.61, "dimensions_of_bonding": 2, "is_polar": false, "nearest_neighbours_Å": {"Ta–Se": 2.67, "Ta–Ta": 2.83}, "neighbours": {"Ta1": "13 Ta at 2.83 to 3.37 Å and 1 Se at 2.84 Å", "Ta2": "4 Se at 2.67 Å and 9 Ta (4 at 2.88, 1 at 3.15 and 4 at 3.37 Å)", "Se": "5 Ta (4 at 2.67 and 1 at 2.84 Å)"}, "lowest_mixture_of_other_formulas": [{"formula": "Ta5Se2", "space_group": "I4/mmm", "share_of_atoms": 0.583, "formation_energy_eV_per_atom": -0.464, "structure_is_by_analogy": true}, {"formula": "Ta3Se2", "space_group": "Aem2", "share_of_atoms": 0.417, "formation_energy_eV_per_atom": -0.624, "structure_is_by_analogy": true}], "energy_above_that_mixture_meV_per_atom": -4}, "measured": ["Measured at an unlisted temperature: a = 3.375 Å and c = 9.832 Å (Angewandte Chemie (German Edition) 101, 1696, 1989; COD 1540056). The relaxed volume is 1.1% larger. In the measured cell, the relaxed fractional coordinates put every atom within 0.06 Å of its measured place.", "The measured Debye temperature is 271 K, from the low-temperature heat capacity, on a polycrystal (Gui et al., arXiv:2006.11895, 2020).", "The measured electron–phonon coupling is 0.61, by McMillan's formula from the critical temperature, on a polycrystal (Gui et al., arXiv:2006.11895, 2020).", "The measured superconducting critical temperature is 3.8 K, by susceptibility, resistivity and heat capacity, on a polycrystal (Gui et al., arXiv:2006.11895, 2020).", "The measured Sommerfeld coefficient is 12.4 mJ/K² per mole of formula units, from the low-temperature heat capacity, on a polycrystal (Gui et al., arXiv:2006.11895, 2020).", "Measured: Sommerfeld coefficient 4.13 mJ/(K² mol of atoms) (from the low-temperature heat capacity, on a polycrystal).", "Measured: volume 18.67 Å³/atom (diffraction)."], "notes_on_the_results": {"notes": ["Through its 1 Se, Ta1 shares corners with 4 Ta (Ta–Se–Ta 63°). Through its 4 Se, Ta2 shares edges with 4 Ta, and corners with 8 Ta (Ta–Se–Ta 63 to 126°).", "The strongest bonds, judged by their lengths, form layers, and the shortest contact between those is Se–Se at 3.66 Å.", "Learned potentials relaxed some other structures of this formula and put them higher, and DFT didn't calculate them, so one may still be lower. The nearest are in space groups C2/m and Pbcm, and are estimated to lie about 30 and 50 meV per atom higher.", "The relaxed crystal is itself among the listed phases, one from the Materials Project, and the Materials Project or the COD lists a sample in its space group.", "No lower state came from starting with parallel or opposed spins. The first, coarse run had moments, which died in the relaxation."]}, "run_times": {"relaxation_and_ground_state": ["r²SCAN+rVV10 single point, 8 runs: from 6 s (6 atoms, 288 k-points, light settings) to 17 s (12 atoms, 144 k-points, spin-polarised, light settings) on 4 vCPUs (AMD EPYC), summing to 84 s.", "r²SCAN+rVV10 single point, 2 runs (12 atoms, 144 k-points, spin-polarised, light settings): 7 s each on 16 vCPUs (AMD EPYC).", "r²SCAN+rVV10 relaxation, 3 runs (6 atoms): from 9 s (768 k-points, 5 steps) to 15 s (324 k-points, spin-polarised, 7 steps) on 16 vCPUs (AMD EPYC), summing to 39 s.", "r²SCAN+rVV10 single point with band energies (6 atoms, 384 k-points, bands at 196 k-points): 7 s on 16 vCPUs (AMD EPYC).", "r²SCAN+rVV10 single point with density of states (6 atoms, 144 k-points, 1,152-point k-mesh for the density of states): 8 s on 4 vCPUs (AMD EPYC).", "r²SCAN+rVV10+SOC single point with density of states (6 atoms, 144 k-points, 1,152-point k-mesh for the density of states): 12 s on 16 vCPUs (AMD EPYC).", "Together these used 25 vCPU-minutes."]}}